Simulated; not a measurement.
{"formula": "CaAl7", "space_group": "Fm-3m", "property": "electric field gradients and quadrupole couplings", "method": {"name": "r²SCAN", "program": "dft", "known_error": "In our tests on 74 crystals, 83 quadrupole couplings of various elements lay typically 10% from the measured ones, and within 25% four times in five, though small ones can be far off."}, "notes": ["The gradients are for atoms at rest. Vzz is the tensor's principal value of largest size. A coupling is the size of eQVzz/h, for the isotope's tabulated quadrupole moment Q (Stone, IAEA, INDC(NDS)-0833, 2021). A site's number counts its element's sites in the structure's order."], "structure": {"cell": {"a": 8.301}, "sites": [["Ca", "4a", 0, 0, 0], ["Al", "4b", 0.5, 0.5, 0.5], ["Al", "24d", 0, 0.25, 0.25]], "relaxed_in": "r²SCAN", "starting_structure": "a calculated one from the Alexandria database"}, "values": {"sites": {"Ca": {"Vzz_1e21_V_per_m2": 0.0}, "Al1": {"Vzz_1e21_V_per_m2": 0.0}, "Al2": {"Vzz_1e21_V_per_m2": -1.25, "asymmetry": 0.45, "Vzz_axis": "along ⟨110⟩ (towards a neighbouring Ca)", "isotope": "27Al", "quadrupole_coupling_size_MHz": 4.42, "highest_NQR_line_MHz": 1.28}}}, "ground_state": {"method": "r²SCAN", "program": "dft", "energy_above_hull_meV_per_atom": 147, "magnetic_order": "none"}, "notes_on_the_results": {"notes": ["By Löwdin's projections, Al2's p orbital along the axis of Vzz holds 0.75 electrons, and the two across it 0.65 each on average. These counts move charge from anions to cations, so they compare only between sites with like neighbours, and to about 0.03 electron. In our tests an imbalance of under 0.2 electron followed the gradient poorly."]}, "run_times": {"this_property": ["r²SCAN single point with electric field gradients, 2 runs (8 atoms): 4 s (11×11×11 k-mesh) and 11 s (14×14×14 k-mesh) on 4 vCPUs (Intel Xeon).", "r²SCAN single point (8 atoms, 9×9×9 k-mesh): 5 s on 4 vCPUs (Intel Xeon).", "Together these used 80 vCPU-seconds."]}}